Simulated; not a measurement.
{"formula": "NaGa2UI8", "space_group": "P2/m", "property": "Bader charges", "method": {"name": "r²SCAN+U (U = 1 eV on uranium), with Bader's analysis of the density", "program": "our DFT code", "known_error": "In our tests on over 100 crystals, our DFT code's and VASP's mean charges of an element differed by 0.01 e in the median, and by about 0.3 e at most, in perchlorates, where our DFT code's match a calculation with all the electrons."}, "notes": ["Sites are numbered by element in the order of the structure's list, and are given only where an element's atoms differ by 0.05 e or more.", "A Bader charge is not an oxidation state: in a salt it's usually smaller, and in an alloy it also counts how the atoms share the space.", "Our own script averages the atoms' charges, and gives any maximum of the density on a bond between two like atoms of a non-metal or metalloid to those atoms.", "Electrons between the atoms, as in an electride, count as an atom's unless the density has a maximum there.", "The values leave out spin–orbit coupling.", "The remaining notes are on the crystal's structure and ground state.", "The ground state's moments on uranium are the spins alone, without the orbital moments that spin–orbit coupling brings. The real moments on uranium, and their order, may be quite different, or they may vanish.", "r²SCAN+U can choose the wrong magnetic order, or give one to a crystal that really has none."], "caution": "The crystal's structure or ground state is in some doubt; see the notes after the results.", "values": {"mean_charges_e": {"Na": 0.87, "Ga": 0.69, "U": 1.98, "I": -0.53}, "charges_of_unlike_sites_e": {"I1": -0.48, "I2": -0.51, "I3": -0.56}, "mean_basin_volumes_Å3": {"Na": 10.4, "Ga": 20.8, "U": 22.5, "I": 50.4}}, "structure": {"cell": {"a": 7.071, "b": 9, "c": 7.584, "beta": 90.11}, "sites": [["Na", "1a", 0, 0, 0], ["Ga", "2l", 0.5, 0.2362, 0.5], ["U", "1b", 0, 0.5, 0], ["I", "2m", 0.2743, 0, 0.347], ["I", "2n", 0.2407, 0.5, 0.3319], ["I", "4o", 0.2497, 0.2601, 0.8398]], "relaxed_in": "r²SCAN+U (U = 1 eV on uranium)", "starting_structure": "a calculated one from the Alexandria database"}, "ground_state": {"method": "r²SCAN+U", "program": "our DFT code", "energy_above_hull_meV_per_atom": 176, "magnetic_order": "antiferromagnetic"}, "notes_on_the_results": {"notes": ["The remaining notes are on the crystal's structure and ground state.", "The crystal comes out as a metal with its U, which suits insulators: a U favours moments, and an order of charges or orbitals that would open a gap can be missed."]}, "run_times": {"this_property": ["Our DFT code, r²SCAN+U single point with Bader charges (24 atoms, 120 k-points, spin-polarised): 6.7 min on 16 vCPUs (Intel Xeon)."]}}